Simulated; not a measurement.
{"formula": "Ni5AlSe2", "space_group": "I4/mmm", "property": "relaxed structure and formation energy", "method": {"name": "r²SCAN+rVV10", "program": "dft", "known_error": "On layered crystals in our tests, it missed measured formation enthalpies by 0.08 eV per atom and volumes by 1.9% on average. Its competing phases and elements may have used any of our builds. Put on one zero, their energies agreed within 0.13 meV per atom in nine of ten, but about one magnetic run in fifty ended in another state."}, "notes": ["A learned potential took the relaxation's first steps, and DFT finished it. No distortion of lower symmetry was looked for, except any that an order of spins or orbitals brings, so the crystal may be unstable against one.", "The hull is built from a list of measured and predicted phases of these elements, in the same method. Most of those were relaxed by a learned potential and then loosely by DFT, which in a few left the potential's cell as it was.", "In our tests the cohesive energies of 22 transition metals missed by 0.4 eV per atom on average, and a compound carries its elements' errors in proportion.", "The states at the Fermi level are averaged over about 0.1 eV.", "A label such as Ni1 counts that element's sites, in the structure's order.", "The formation energy is relative to ferromagnetic fcc Ni, fcc Al and trigonal Se.", "Our list of phases has no other structure of this formula, so none was compared."], "caution": "Some of these results are doubtful; see the notes after them.", "structure": {"cell": {"a": 3.548, "c": 18.292}, "sites": [["Ni", "2a", 0, 0, 0], ["Ni", "8g", 0, 0.5, 0.0955], ["Al", "2b", 0, 0, 0.5], ["Se", "4e", 0, 0, 0.1763]], "relaxed_in": "r²SCAN+rVV10", "before_relaxation": {"source": "a guess, made by putting other elements into another crystal's structure, and relaxing or resizing it with learned potentials", "space_group": "I4/mmm", "cell": {"a": 3.585, "c": 18.097}, "sites": [["Ni", "2a", 0, 0, 0], ["Ni", "8g", 0, 0.5, 0.0957], ["Al", "2b", 0, 0, 0.5], ["Se", "4e", 0, 0, 0.1765]]}}, "values": {"formation_energy_eV_per_atom": -0.426, "energy_above_hull_meV_per_atom": 0, "cohesive_energy_eV_per_atom": 4.64, "band_gap_eV": 0.0, "states_at_fermi_level_per_eV_per_atom": 0.36, "unenhanced_sommerfeld_coefficient_mJ_per_K2_per_mol_of_atoms": 0.85, "density_g_per_cm3": 6.9, "volume_Å3_per_atom": 14.39, "magnetic_order": "antiferromagnetic", "kind_of_order_is_decided_in_this_method": false, "net_moment_μB_per_formula_unit": 0.0, "dimensions_of_bonding": 2, "is_polar": false, "nearest_neighbours_Å": {"Ni–Se": 2.31, "Ni–Al": 2.49, "Ni–Ni": 2.49}, "neighbours": {"Ni1": "8 Ni at 2.49 Å and 4 Al at 2.51 Å [cuboctahedron]", "Ni2": "2 Se at 2.31 Å, 6 Ni (2 at 2.49 and 4 at 2.51 Å) and 2 Al at 2.49 Å", "Al": "12 Ni (8 at 2.49 and 4 at 2.51 Å) [cuboctahedron]", "Se": "4 Ni at 2.31 Å"}, "shortest_distances_of_other_pairs_Å": {"Al–Al": 3.55}, "lowest_mixture_of_other_formulas": [{"formula": "Ni3Al", "space_group": "Pm-3m", "share_of_atoms": 0.5, "formation_energy_eV_per_atom": -0.42, "structure_is_from": "the Materials Project"}, {"formula": "NiSe", "space_group": "P6_3/mmc", "share_of_atoms": 0.5, "formation_energy_eV_per_atom": -0.36, "structure_is_from": "the Materials Project"}], "energy_above_that_mixture_meV_per_atom": -36}, "notes_on_the_results": {"notes": ["The strongest bonds, judged by their lengths, form layers, and the shortest contact between those is Se–Se at 3.68 Å.", "The relaxed crystal is itself among the listed phases, one built by analogy with a form of Ni₅SnSe₂.", "The magnetic order is undecided, since the lowest states are too close to rank with confidence. Only some starts reach its moments, and DFT often gives such a metal moments that the real one lacks, so this one's may not be real."]}, "run_times": {"relaxation_and_ground_state": ["The learned potential PET-OMat, first guess at the structure, which DFT may not use (8 atoms): 8 s on 4 vCPUs (AMD EPYC).", "r²SCAN+rVV10 single point, 9 runs (8 atoms): from 9 s (288 k-points, light settings) to 33 s (288 k-points, spin-polarised, light settings) on 4 vCPUs (AMD EPYC), summing to 2.9 min.", "r²SCAN+rVV10 single point, 8 runs (16 atoms, 144 k-points, spin-polarised, light settings): 8 to 17 s each on 16 vCPUs (AMD EPYC), summing to 98 s.", "r²SCAN+rVV10 relaxation, 4 runs (8 atoms): from 13 s (800 k-points, 7 steps) to 32 s (800 k-points, spin-polarised, 6 steps) on 16 vCPUs (AMD EPYC), summing to 79 s.", "r²SCAN+rVV10 single point with band energies (8 atoms, 800 k-points, bands at 198 k-points, spin-polarised): 28 s on 16 vCPUs (AMD EPYC).", "Together these used 67 vCPU-minutes."]}}